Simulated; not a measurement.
{"formula": "Cs2N2Te", "space_group": "R-3m", "property": "spin–orbit splittings at the band edges", "method": {"name": "r²SCAN with spin–orbit coupling", "program": "dft", "known_error": "In our tests on 11 semiconductors with no atom heavier than tellurium, r²SCAN's split-off energies were typically 5% under the measured ones (in Carrier and Wei, arXiv:cond-mat/0403409), while its gaps are usually too narrow, and its spin splittings have had only one test against measurement (Sakano et al., arXiv:1205.3005)."}, "notes": ["The bands, and so the gap, were made self-consistent with spin–orbit coupling, with no atom moved.", "The crystal has an inversion, which with time reversal keeps every level twofold, so no band's spins are split.", "Coordinates of k are in the reciprocal axes of the conventional cell.", "The remaining notes are on the crystal's structure and ground state.", "The gap in r²SCAN+rVV10 is typically 20 to 30% too narrow, by our tests.", "With spin–orbit coupling a gap in r²SCAN+rVV10 is usually too narrow, so it needn't be nearer the real one than the gap without."], "values": {"r²SCAN_gap_without_the_coupling_eV": 1.54, "r²SCAN_gap_with_the_coupling_eV": 1.38, "valence_top_at": "zone-boundary point k = (0, 0.5, 1)", "conduction_bottom_at": "Γ", "valence_spin_splitting_meV": 0, "valence_spin_splitting_coefficient_α_eV_Å": 0, "conduction_spin_splitting_meV": 0, "conduction_spin_splitting_coefficient_α_eV_Å": 0}, "structure": {"cell": {"a": 6.218, "c": 15.559}, "sites": [["Cs", "6c", 0, 0, 0.2485], ["N", "6c", 0, 0, 0.4646], ["Te", "3a", 0, 0, 0]], "relaxed_in": "r²SCAN+rVV10", "starting_structure": "a calculated one from the Alexandria database"}, "ground_state": {"method": "r²SCAN+rVV10", "program": "dft", "energy_above_hull_meV_per_atom": 0, "magnetic_order": "none"}, "notes_on_the_results": {"notes": ["Without the coupling, the valence edge at the zone-boundary point k = (0, 0.5, 1) has three levels within 607 meV. With it, the second pair of levels there lies 226 meV lower than the first, and the third 919 meV lower. The closest fit to one threefold level has a split-off energy of 569 meV. That doesn't count as a value, since levels so far apart may be unrelated, and fit by chance.", "Without the coupling, the conduction edge isn't a threefold level that lies clear of the other bands, so it gets no split-off energy."]}, "run_times": {"this_property": ["r²SCAN single point, 2 runs (5 atoms): 4 s (4×4×4 k-mesh) and 8 s (6×6×6 k-mesh) on 4 vCPUs (Intel Xeon).", "r²SCAN single point with band energies, 2 runs (5 atoms, 4×4×4 k-mesh): 6 s (bands at 20 k-points) and 9 s (bands at 60 k-points) on 4 vCPUs (Intel Xeon).", "r²SCAN+SOC single point with band energies (5 atoms, 4×4×4 k-mesh, with a search for the band edges over many further k-points): 7 s on 16 vCPUs (Intel Xeon).", "Together these used 3.7 vCPU-minutes."]}}